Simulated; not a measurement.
{"material": "La₀.₅Y₀.₅ScO₃/LaScO₃ on SrSnO₃(001)", "family": "junctions of perovskite oxides", "design": {"substrate": "SrSnO3", "face": "001", "first": "La0.5Y0.5ScO3", "second": "LaScO3"}, "junction": "La₀.₅Y₀.₅ScO₃/LaScO₃ on SrSnO₃(001)", "structure": "perovskite", "substrate": "SrSnO₃", "face": "(001)", "method": {"program": "dft", "version": "0.2.0 for most permittivities and relaxations of superlattices", "settings": "PAW at 520 eV. Each layer is relaxed in r²SCAN as a strained bulk crystal. Its band edges are those of a dielectric-dependent hybrid, which is PBE0 with its share of exact exchange set once to the inverse of the layer's electronic permittivity in r²SCAN. r²SCAN adds the shifts from a finer k-mesh and from spin–orbit coupling. The potentials at the atoms of an r²SCAN superlattice line up the two layers, whose middles are held while the interfaces relax, and the barriers are the mean of its two interfaces'."}, "check_against_measurements": {"summary": "The barrier for holes was compared with five measured junctions (Schafranek et al., 2011; Treske et al., 2015; Baniecki et al., 2017; Kim et al., 2019; Hoffmann et al., 2026), which are too few for a verdict. Two of the five are photoemission values that their authors think 0.3 and 0.4 eV too small, and two more junctions were left out since laboratories disagree. Its mean error was 0.58 eV in a value, more than the measured values' mean size of 0.34 eV, and 0.43 eV in a change between two junctions, which beats predicting no change (0.73 eV) only through one of the five. Two barriers calculated as 1.1 eV were measured as 0.16 and 0.30 eV, and one calculated as −0.54 eV as 0.15 eV. HSE06, which hadn't been chosen beforehand, did better on the same five, with 0.37 eV in a value and 0.16 eV in a change. The barrier for electrons did worse than predicting no change, with a mean error of 1.2 eV on six junctions, whose values were derived from valence offsets and gaps, or from tunnelling fits that their authors call underestimates (Kim et al., 2017 and 2019; Cho et al., 2021). Alloys and the gaps are unchecked.", "properties": {"barrier for holes": {"bar": "missed, with too few cases, an error in a change of 0.43 eV, against a bar of 0.35 and 0.73 for predicting no change, and an error in a value of 0.58 eV, against a bar of 0.17", "least_change_taken_as_resolved": "0.75 eV"}}, "failed": {"barrier for electrons": "an error in a change of 0.83 eV, against a bar of 0.13 and 0.27 for predicting no change"}}, "warnings": "An alloy is one small ordered cell, the interfaces are undoped, and the atoms don't vibrate. Whether a layer could be grown, or would relax its strain, separate or take another structure, is untested. Each bulk layer keeps a centre of inversion, so a ferroelectric is calculated unpolarised. The superlattice's free planes can polarise. In five junctions with a titanate, barring their moves in the plane changed the r²SCAN line-up by up to 0.05 eV. Relaxed in the DFT code's r²SCAN, eleven alloys' lattice constants lay from 0.1% below to 0.8% above the interpolated ones, so an alloy's strains can be out by that much. Two B cations in equal amounts are in rock-salt order, whose gap may be far from a random alloy's. The layers share an AO plane at one interface and a BO₂ plane at the other, and the barriers are the mean of the two. Those planes leave no charge even where the cations' valences differ, so any electron gas is left out.", "definitions": "The barrier for electrons is the second layer's conduction edge less the first's, and that for holes is the first's valence edge less the second's. Of the four methods, the last is the result, and the only one that the check against measurements speaks of. The substrate only sets the lattice in the plane. Strain is positive under tension, against a lattice that in an alloy is interpolated linearly between calculated ones.", "barriers_from_the_first_layer_into_the_second_eV": {"r²SCAN": {"electrons": -0.07, "holes": 0.056}, "HSE06": {"electrons": -0.023, "holes": 0.064}, "dielectric-dependent hybrid": {"electrons": -0.056, "holes": 0.028}, "that hybrid with spin–orbit coupling": {"electrons": -0.053, "holes": 0.026}}, "calculated_alignment": "between straddling and staggered, as one barrier is under 0.1 eV", "layers": [{"material": "La₀.₅Y₀.₅ScO₃", "is_an_ordered_model_of_an_alloy": true, "strains_along_the_cell_vectors_in_the_plane_percent": [1.24, 1.24], "principal_strains_in_the_plane_percent": [1.24, 1.24], "strain_along_the_growth_percent": -0.76, "mean_bonds_A": {"Sc–O": 2.115}, "mean_B_O_B_angles_degrees": {"in the plane": 145.4, "across the plane": 140.9}, "electronic_permittivity_r2scan": 4.5, "share_of_exact_exchange": 0.222, "orbitals_of_the_edges_r2scan": {"valence": {"O 2p": 0.982, "La 5d": 0.007}, "conduction": {"O 2p": 0.037, "Sc 3d": 0.69, "La 5d": 0.093, "La 4f": 0.153, "Y 4d": 0.026}}, "gap_eV": {"r²SCAN": 4.456, "HSE06": 5.738, "dielectric-dependent hybrid": 6.204, "that hybrid with spin–orbit coupling": 6.2}, "structure_before_relaxing_A": {"symbols": ["O", "O", "O", "O", "O", "O", "O", "O", "O", "O", "O", "O", "Sc", "Sc", "Sc", "Sc", "La", "Y", "La", "Y"], "cell": [[5.723, 0.0, 0.0], [0.0, 5.723, 0.0], [0.0, 0.0, 7.936182]], "positions": [[1.287675, 1.573825, -0.198393], [4.149175, 1.287675, 0.198393], [1.573825, 4.435325, -0.198393], [4.435325, 4.149175, 0.198393], [0.286166, 0.0, 1.984045], [2.575334, 2.8615, 1.984045], [1.287675, 1.573825, 4.166484], [4.149175, 1.287675, 3.769698], [1.573825, 4.435325, 4.166484], [4.435325, 4.149175, 3.769698], [-0.286166, 0.0, 5.952136], [3.147666, 2.8615, 5.952136], [0.0, 0.0, 0.0], [2.8615, 2.8615, 0.0], [0.0, 0.0, 3.968091], [2.8615, 2.8615, 3.968091], [2.8615, 0.0, 1.984045], [0.0, 2.8615, 1.984045], [2.8615, 0.0, 5.952136], [0.0, 2.8615, 5.952136]]}, "structure_after_relaxing_A": {"symbols": ["O", "O", "O", "O", "O", "O", "O", "O", "O", "O", "O", "O", "Sc", "Sc", "Sc", "Sc", "La", "Y", "La", "Y"], "cell": [[5.723, 0.0, 0.0], [0.0, 5.723, 0.0], [0.0, 0.0, 7.934389]], "positions": [[1.113692, 1.759181, 7.42921], [4.011145, 1.145943, 0.42182], [1.711855, 4.577057, 7.512569], [4.609308, 3.963819, 0.505179], [0.574092, 0.338268, 1.983597], [2.139695, 3.037214, 1.983597], [1.113692, 1.759181, 4.472373], [4.011145, 1.145943, 3.545374], [1.711855, 4.577057, 4.389014], [4.609308, 3.963819, 3.462015], [5.148908, -0.338268, 5.950791], [3.583305, 2.685786, 5.950791], [0.0, -0.0, -0.0], [2.8615, 2.8615, -0.0], [0.0, -0.0, 3.967194], [2.8615, 2.8615, 3.967194], [2.904891, -0.269323, 1.983597], [-0.073573, 2.570161, 1.983597], [2.818109, 0.269323, 5.950791], [0.073573, 3.152839, 5.950791]]}}, {"material": "LaScO₃", "is_an_ordered_model_of_an_alloy": false, "strains_along_the_cell_vectors_in_the_plane_percent": [-0.17, -0.17], "principal_strains_in_the_plane_percent": [-0.17, -0.17], "strain_along_the_growth_percent": 0.03, "mean_bonds_A": {"Sc–O": 2.102}, "mean_B_O_B_angles_degrees": {"in the plane": 149.2, "across the plane": 147.8}, "electronic_permittivity_r2scan": 4.64, "share_of_exact_exchange": 0.216, "orbitals_of_the_edges_r2scan": {"valence": {"O 2p": 0.96, "La 5p": 0.011, "La 5d": 0.019, "La 4f": 0.006}, "conduction": {"O 2p": 0.022, "Sc 3d": 0.63, "La 5d": 0.1, "La 4f": 0.247}}, "gap_eV": {"r²SCAN": 4.442, "HSE06": 5.779, "dielectric-dependent hybrid": 6.176, "that hybrid with spin–orbit coupling": 6.173}, "structure_before_relaxing_A": {"symbols": ["O", "O", "O", "O", "O", "O", "O", "O", "O", "O", "O", "O", "Sc", "Sc", "Sc", "Sc", "La", "La", "La", "La"], "cell": [[5.723, 0.0, 0.0], [0.0, 5.723, 0.0], [0.0, 0.0, 8.115496]], "positions": [[1.287675, 1.573825, -0.202905], [4.149175, 1.287675, 0.202905], [1.573825, 4.435325, -0.202905], [4.435325, 4.149175, 0.202905], [0.286126, 0.0, 2.028874], [2.575374, 2.8615, 2.028874], [1.287675, 1.573825, 4.260653], [4.149175, 1.287675, 3.854844], [1.573825, 4.435325, 4.260653], [4.435325, 4.149175, 3.854844], [-0.286126, 0.0, 6.086622], [3.147626, 2.8615, 6.086622], [0.0, 0.0, 0.0], [2.8615, 2.8615, 0.0], [0.0, 0.0, 4.057748], [2.8615, 2.8615, 4.057748], [2.8615, 0.0, 2.028874], [0.0, 2.8615, 2.028874], [2.8615, 0.0, 6.086622], [0.0, 2.8615, 6.086622]]}, "structure_after_relaxing_A": {"symbols": ["O", "O", "O", "O", "O", "O", "O", "O", "O", "O", "O", "O", "Sc", "Sc", "Sc", "Sc", "La", "La", "La", "La"], "cell": [[5.723, 0.0, 0.0], [0.0, 5.723, 0.0], [0.0, 0.0, 8.109159]], "positions": [[1.178009, 1.689717, 7.68645], [4.039509, 1.171783, 0.422709], [1.683491, 4.551217, 7.68645], [4.544991, 4.033283, 0.422709], [0.559468, 0.171918, 2.02729], [2.302032, 3.033418, 2.02729], [1.178009, 1.689717, 4.477288], [4.039509, 1.171783, 3.631871], [1.683491, 4.551217, 4.477288], [4.544991, 4.033283, 3.631871], [5.163532, -0.171918, 6.081869], [3.420968, 2.689582, 6.081869], [0.0, 0.0, 0.0], [2.8615, 2.8615, 0.0], [-0.0, -0.0, 4.054579], [2.8615, 2.8615, 4.054579], [2.916551, -0.227477, 2.02729], [-0.055051, 2.634023, 2.02729], [2.806449, 0.227477, 6.081869], [0.055051, 3.088977, 6.081869]]}}], "superlattice": {"thicknesses_A": {"La₀.₅Y₀.₅ScO₃": 21.8, "LaScO₃": 26.4}, "atoms_held": [1, 3, 6, 8, 11, 14, 17, 20, 23, 26, 29, 31, 34, 36, 39, 42, 45, 48, 51, 53, 56, 59, 63, 66, 70, 73, 76, 79, 82, 85, 89, 92, 95, 98, 102, 105, 108, 111, 115, 118], "structure_before_relaxing_A": {"symbols": ["O", "O", "O", "O", "O", "O", "O", "O", "O", "O", "O", "O", "O", "O", "O", "O", "O", "O", "O", "O", "O", "O", "O", "O", "O", "O", "O", "O", "O", "O", "O", "O", "O", "Sc", "Sc", "Sc", "Sc", "Sc", "Sc", "Sc", "Sc", "Sc", "Sc", "Sc", "La", "La", "La", "Y", "Y", "Y", "La", "La", "Y", "Y", "Y", "O", "O", "O", "O", "O", "O", "O", "O", "O", "O", "O", "O", "O", "O", "O", "O", "O", "O", "O", "O", "O", "O", "O", "O", "O", "O", "O", "O", "O", "O", "O", "O", "O", "O", "O", "O", "O", "O", "O", "Sc", "Sc", "Sc", "Sc", "Sc", "Sc", "Sc", "Sc", "Sc", "Sc", "Sc", "Sc", "Sc", "La", "La", "La", "La", "La", "La", "La", "La", "La", "La", "La", "La", "La"], "cell": [[5.723, 0.0, 0.0], [0.0, 5.723, 0.0], [0.0, 0.0, 48.174336]], "positions": [[1.113692, 1.759181, 47.669158], [1.113692, 1.759181, 7.42921], [1.113692, 1.759181, 15.363599], [4.011145, 1.145943, 8.356209], [4.011145, 1.145943, 16.290598], [1.711855, 4.577057, 47.752517], [1.711855, 4.577057, 7.512569], [1.711855, 4.577057, 15.446958], [4.609308, 3.963819, 8.439568], [4.609308, 3.963819, 16.373957], [0.574092, 0.338268, 1.983597], [0.574092, 0.338268, 9.917986], [0.574092, 0.338268, 17.852375], [2.139695, 3.037214, 1.983597], [2.139695, 3.037214, 9.917986], [2.139695, 3.037214, 17.852375], [1.113692, 1.759181, 4.472373], [1.113692, 1.759181, 12.406762], [1.113692, 1.759181, 20.341151], [4.011145, 1.145943, 3.545374], [4.011145, 1.145943, 11.479763], [4.011145, 1.145943, 19.414152], [1.711855, 4.577057, 4.389014], [1.711855, 4.577057, 12.323403], [1.711855, 4.577057, 20.257792], [4.609308, 3.963819, 3.462015], [4.609308, 3.963819, 11.396404], [4.609308, 3.963819, 19.330793], [5.148908, 5.384732, 5.950791], [5.148908, 5.384732, 13.88518], [3.583305, 2.685786, 5.950791], [3.583305, 2.685786, 13.88518], [3.583305, 2.685786, 21.819569], [-0.0, 0.0, 0.0], [-0.0, 0.0, 7.934389], [-0.0, 0.0, 15.868778], [2.8615, 2.8615, 7.934389], [2.8615, 2.8615, 15.868778], [-0.0, 0.0, 3.967194], [-0.0, 0.0, 11.901583], [-0.0, 0.0, 19.835972], [2.8615, 2.8615, 3.967194], [2.8615, 2.8615, 11.901583], [2.8615, 2.8615, 19.835972], [2.904891, 5.453677, 1.983597], [2.904891, 5.453677, 9.917986], [2.904891, 5.453677, 17.852375], [5.649427, 2.570161, 1.983597], [5.649427, 2.570161, 9.917986], [5.649427, 2.570161, 17.852375], [2.818109, 0.269323, 5.950791], [2.818109, 0.269323, 13.88518], [0.073573, 3.152839, 5.950791], [0.073573, 3.152839, 13.88518], [0.073573, 3.152839, 21.819569], [1.178009, 1.689717, 23.424151], [1.178009, 1.689717, 31.53331], [1.178009, 1.689717, 39.642469], [4.039509, 1.171783, 24.269569], [4.039509, 1.171783, 32.378728], [4.039509, 1.171783, 40.487887], [4.039509, 1.171783, 0.422709], [1.683491, 4.551217, 23.424151], [1.683491, 4.551217, 31.53331], [1.683491, 4.551217, 39.642469], [4.544991, 4.033283, 24.269569], [4.544991, 4.033283, 32.378728], [4.544991, 4.033283, 40.487887], [4.544991, 4.033283, 0.422709], [0.559468, 0.171918, 25.87415], [0.559468, 0.171918, 33.983309], [0.559468, 0.171918, 42.092468], [2.302032, 3.033418, 25.87415], [2.302032, 3.033418, 33.983309], [2.302032, 3.033418, 42.092468], [1.178009, 1.689717, 28.324148], [1.178009, 1.689717, 36.433307], [1.178009, 1.689717, 44.542466], [4.039509, 1.171783, 27.478731], [4.039509, 1.171783, 35.58789], [4.039509, 1.171783, 43.697049], [1.683491, 4.551217, 28.324148], [1.683491, 4.551217, 36.433307], [1.683491, 4.551217, 44.542466], [4.544991, 4.033283, 27.478731], [4.544991, 4.033283, 35.58789], [4.544991, 4.033283, 43.697049], [5.163532, 5.551082, 21.81957], [5.163532, 5.551082, 29.928729], [5.163532, 5.551082, 38.037888], [5.163532, 5.551082, 46.147047], [3.420968, 2.689582, 29.928729], [3.420968, 2.689582, 38.037888], [3.420968, 2.689582, 46.147047], [0.0, 0.0, 23.84686], [0.0, 0.0, 31.956019], [0.0, 0.0, 40.065178], [2.8615, 2.8615, 23.84686], [2.8615, 2.8615, 31.956019], [2.8615, 2.8615, 40.065178], [2.8615, 2.8615, 0.0], [0.0, 0.0, 27.901439], [0.0, 0.0, 36.010598], [0.0, 0.0, 44.119757], [2.8615, 2.8615, 27.901439], [2.8615, 2.8615, 36.010598], [2.8615, 2.8615, 44.119757], [2.916551, 5.495523, 25.87415], [2.916551, 5.495523, 33.983309], [2.916551, 5.495523, 42.092468], [5.667949, 2.634023, 25.87415], [5.667949, 2.634023, 33.983309], [5.667949, 2.634023, 42.092468], [2.806449, 0.227477, 21.81957], [2.806449, 0.227477, 29.928729], [2.806449, 0.227477, 38.037888], [2.806449, 0.227477, 46.147047], [0.055051, 3.088977, 29.928729], [0.055051, 3.088977, 38.037888], [0.055051, 3.088977, 46.147047]]}, "structure_after_relaxing_A": {"symbols": ["O", "O", "O", "O", "O", "O", "O", "O", "O", "O", "O", "O", "O", "O", "O", "O", "O", "O", "O", "O", "O", "O", "O", "O", "O", "O", "O", "O", "O", "O", "O", "O", "O", "Sc", "Sc", "Sc", "Sc", "Sc", "Sc", "Sc", "Sc", "Sc", "Sc", "Sc", "La", "La", "La", "Y", "Y", "Y", "La", "La", "Y", "Y", "Y", "O", "O", "O", "O", "O", "O", "O", "O", "O", "O", "O", "O", "O", "O", "O", "O", "O", "O", "O", "O", "O", "O", "O", "O", "O", "O", "O", "O", "O", "O", "O", "O", "O", "O", "O", "O", "O", "O", "O", "Sc", "Sc", "Sc", "Sc", "Sc", "Sc", "Sc", "Sc", "Sc", "Sc", "Sc", "Sc", "Sc", "La", "La", "La", "La", "La", "La", "La", "La", "La", "La", "La", "La", "La"], "cell": [[5.723, 0.0, 0.0], [0.0, 5.723, 0.0], [0.0, 0.0, 48.174336]], "positions": [[1.212811, 1.673456, 47.704178], [1.113692, 1.759181, 7.42921], [1.112743, 1.760546, 15.367], [4.011145, 1.145943, 8.356209], [4.011141, 1.146081, 16.295791], [1.744823, 4.582217, 47.757012], [1.711855, 4.577057, 7.512569], [1.711615, 4.576747, 15.44962], [4.609308, 3.963819, 8.439568], [4.60867, 3.965584, 16.380482], [0.589215, 0.325879, 1.99591], [0.574092, 0.338268, 9.917986], [0.578717, 0.340477, 17.860591], [2.131741, 3.042654, 1.983189], [2.139695, 3.037214, 9.917986], [2.142336, 3.039146, 17.864194], [1.105082, 1.761844, 4.471134], [1.113692, 1.759181, 12.406762], [1.131631, 1.750224, 20.370203], [4.013706, 1.154104, 3.534838], [4.011145, 1.145943, 11.479763], [4.020121, 1.150606, 19.415747], [1.704448, 4.574299, 4.399165], [1.711855, 4.577057, 12.323403], [1.709967, 4.569497, 20.284312], [4.593803, 3.972784, 3.450118], [4.609308, 3.963819, 11.396404], [4.617821, 3.96333, 19.342121], [5.144143, 5.38362, 5.951713], [5.148908, 5.384732, 13.88518], [3.581366, 2.684884, 5.948278], [3.583305, 2.685786, 13.88518], [3.592414, 2.681403, 21.83882], [0.026584, -0.00936, 0.006584], [0.0, 0.0, 7.934389], [0.00103, 0.000783, 15.873735], [2.8615, 2.8615, 7.934389], [2.860926, 2.861707, 15.874326], [-5.8e-05, -0.00341, 3.967536], [0.0, 0.0, 11.901583], [0.000968, 0.004423, 19.849524], [2.852247, 2.86822, 3.963557], [2.8615, 2.8615, 11.901583], [2.871753, 2.855377, 19.853846], [2.91284, 5.466673, 1.960195], [2.904891, 5.453677, 9.917986], [2.908338, 5.453538, 17.864144], [5.63158, 2.556361, 1.998473], [5.649427, 2.570161, 9.917986], [5.649532, 2.57229, 17.855524], [2.817318, 0.270722, 5.948255], [2.818109, 0.269323, 13.88518], [0.073, 3.152488, 5.95579], [0.073573, 3.152839, 13.88518], [0.095112, 3.166505, 21.824168], [1.099308, 1.754614, 23.344252], [1.178009, 1.689717, 31.53331], [1.17936, 1.688795, 39.641799], [3.979537, 1.142537, 24.246534], [4.039509, 1.171783, 32.378728], [4.040133, 1.172205, 40.488598], [4.090924, 1.197609, 0.447179], [1.633148, 4.526559, 23.377036], [1.683491, 4.551217, 31.53331], [1.683577, 4.551275, 39.642979], [4.511498, 4.051112, 24.299828], [4.544991, 4.033283, 32.378728], [4.54539, 4.033185, 40.48787], [4.625837, 3.969255, 0.480282], [0.555383, 0.187693, 25.847351], [0.559468, 0.171918, 33.983309], [0.557183, 0.173753, 42.093477], [2.295019, 3.026098, 25.857064], [2.302032, 3.033418, 33.983309], [2.302526, 3.033811, 42.091615], [1.184238, 1.685884, 28.322804], [1.178009, 1.689717, 36.433307], [1.17585, 1.690936, 44.536841], [4.043131, 1.172424, 27.474651], [4.039509, 1.171783, 35.58789], [4.035786, 1.169942, 43.705393], [1.687696, 4.553191, 28.308603], [1.683491, 4.551217, 36.433307], [1.680734, 4.551381, 44.533943], [4.548218, 4.032887, 27.472128], [4.544991, 4.033283, 35.58789], [4.539704, 4.037275, 43.691365], [5.13586, 5.398197, 21.825923], [5.166658, 5.549602, 29.922204], [5.163532, 5.551082, 38.037888], [5.169159, 5.537113, 46.15875], [3.420811, 2.689116, 29.92387], [3.420968, 2.689582, 38.037888], [3.429252, 2.69828, 46.149228], [-0.024937, 0.009391, 23.820203], [0.0, 0.0, 31.956019], [-0.00033, 7.9e-05, 40.065504], [2.860647, 2.873621, 23.817231], [2.8615, 2.8615, 31.956019], [2.862291, 2.861599, 40.065126], [2.863919, 2.848775, 0.009672], [0.002228, 0.003493, 27.890152], [0.0, 0.0, 36.010598], [-0.001485, -0.003152, 44.121246], [2.862298, 2.856871, 27.891749], [2.8615, 2.8615, 36.010598], [2.861549, 2.866255, 44.119545], [2.916587, 5.485678, 25.886344], [2.916551, 5.495523, 33.983309], [2.915194, 5.495721, 42.090354], [5.665922, 2.643296, 25.846501], [5.667949, 2.634023, 33.983309], [5.669551, 2.63381, 42.094848], [2.810611, 0.256278, 21.861384], [2.806954, 0.227014, 29.926037], [2.806449, 0.227477, 38.037888], [2.808959, 0.237894, 46.119456], [0.054963, 3.088931, 29.921585], [0.055051, 3.088977, 38.037888], [0.056967, 3.080356, 46.15996]]}}, "run_times": ["r²SCAN relaxation of a strained layer in the DFT code, 4 runs (20 atoms): 24 to 68 s each on 16 vCPUs (AMD EPYC, Intel Xeon).", "r²SCAN bands and permittivity of a strained layer in the DFT code, 2 runs (20 atoms): 106 to 118 s each on 16 vCPUs (Intel Xeon).", "r²SCAN, HSE06, dielectric-dependent hybrid and spin–orbit levels of a strained layer in the DFT code, 2 runs (20 atoms): 231 to 295 s each on 16 vCPUs (Intel Xeon).", "r²SCAN relaxation of the superlattice (120 atoms): 198 s on 16 vCPUs (Intel Xeon)."]}